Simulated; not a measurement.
{"fragment": "Mo(cyclo[CCHCHCHCH])", "formula": "MoC5H4", "face": "tetragonal MoSi₂(110)", "about": "Part of a network of reactions for the thermal atomic layer deposition of MoSi2 on itself. The slab was cut from the crystal at rev-vdW-DF2's lattice (a = 3.215, c = 7.867 Å), and is 6.8 Å thick, with its lowest 50% of atoms held and Mo and Si outermost. In rev-vdW-DF2 its surface energy is 8% above that of the lowest face that was tried, (112), at chemical potentials midway between those of the film's equilibria with its two neighbouring solids. In rev-vdW-DF2's tests of this slab with Cl, CO and an adatom, a finer k-mesh than the energies' moved an energy of adsorption by up to 0.005 eV (0.2%), a wider cell (where the site was the same) by 0.007 eV (0.3%), and more held layers by 0.04 eV (2.1%), where the percentages are of those energies' mean size. The film is taken to be this form of the crystal, though it may grow in another, or be amorphous.", "method": "Plane-wave PAW DFT. rev-vdW-DF2 made the structures and vibrations, from starts that learned potentials proposed, and r²SCAN+rVV10, optB88-vdW and RPBE are single points on those structures. optB88-vdW is close kin to rev-vdW-DF2, so their agreement shows little, and RPBE has no dispersion, so it binds large fragments too weakly. A star marks what is adsorbed. Each fragment is alone in its cell on a clean face, where a film that grows is crowded and rough. Energies are electronic, with no zero-point energy unless they say so. The slab is Mo28Si56, with its lowest 42 atoms held, in a cell of 1.25 nm² by 25 Å, with a dipole correction. Its k-mesh is 2×2 shifted for structures and 3×3 for energies, which are extrapolated from a Gaussian smearing of 0.2 eV. Each energy had a search for lower electronic states. rev-vdW-DF2's also tested for a magnet, and the other methods have spin only where it found one. Free molecules and solids were relaxed in rev-vdW-DF2 too, in cells and meshes of their own, and each method has one cutoff for them and the slab. Atoms count as bonded within 1.22 times the sum of their covalent radii plus 0.1 Å, and hollows of different stacking aren't told apart. Wavenumbers are with the slab held still, so by the reduced mass the stretch of a bond to one of its atoms is too low, by up to about half where that atom is much the lighter.", "search": "The learned potential PET-MAD relaxed 112 starts, which were made by docking it at random sites. It then tried 96 changes to the lowest. Another learned potential relaxed 144 more starts. DFT relaxed 2 of the proposed structures.", "known_errors": ["Against 9 binding energies of H, O and small molecules on Ru, Rh and Ir, derived from measurements, the mean absolute error was 0.33 eV (29% of the mean size) in rev-vdW-DF2, 0.49 (43%) in r²SCAN+rVV10, 0.33 (29%) in optB88-vdW and 0.29 (25%) in RPBE. In rev-vdW-DF2, all of them were too strong. RPBE's error is mostly that of NH₃ and two alkanes, which it binds too weakly or not at all. In rev-vdW-DF2, 7 differences between them of over 0.2 eV (0.61 on average) were 25% off, and 100% had the right sign. So rev-vdW-DF2 missed our pass mark (0.2 eV and 25%, with differences under 50% off and 85% right in sign). Trends between faces are barely tested. No measured case had a halogen, a precursor or a large ligand, or was on Mo or a compound.", "In all 26 whole reactions that were checked against tabulated enthalpies (of metal halides, carbonyls and RuO₄), all four methods put the way from the gaseous precursor to the film too far uphill, by a mean 1.6 to 1.9 eV a molecule (47% to 57% of the mean size). Their spread doesn't show this error, and how it's shared among the steps is unknown.", "A random 75 early fragments were searched again, about three times as hard and from another seed. In rev-vdW-DF2 that found a state over 0.1 eV lower (3% of a mean formation energy) in 6 of them, by at most 0.8 eV. The larger ones among them had had about 50 to 65 starts on PET-MAD, where later ones have 112."], "formation_energy_eV": {"reaction": "Mo(solid) + 5 CH4(g) → Mo(cyclo[CCHCHCHCH])* + 8 H2(g)", "rev-vdW-DF2": 5.56, "r²SCAN+rVV10": 6.29, "optB88-vdW": 5.54, "RPBE": 6.89, "range": "1.35 eV, 22% of their mean size (0.75 eV without RPBE)", "signs": "agree"}, "in_rev-vdW-DF2": {"bonded": "Mo to 2 Mo and 2 Si; C to 1 Mo", "bonds_to_the_slab_Å": {"Mo1–Si(s)": [2.36, 2.4], "Mo1–Mo(s)": [2.71, 3.11], "C2–Mo(s)": [2.18]}, "own_bonds_Å": {"Mo1–C2": 2.22, "Mo1–C3": 2.29, "C2–C3": 1.46, "Mo1–C5": 2.39, "C3–C5": 1.43, "Mo1–C7": 2.38, "C5–C7": 1.42, "Mo1–C9": 2.28, "C2–C9": 1.46, "C7–C9": 1.43}, "bader_charge_e": -0.28, "bader_charges_e": {"Mo1": 0.5, "C2": -0.4, "C3": -0.14, "C5": -0.13, "C7": -0.14, "C9": -0.15}, "work_function_eV": {"clean": 4.45, "with_it": 4.16}, "d_band_centre_of_the_bonded_atoms_when_clean_eV": -0.11, "largest_move_of_a_slab_atom_Å": 0.24, "wavenumbers_cm-1": "84 101 144 187 201 236 319 358 409 574 639 782 792 808 822 833 874 1000 1012 1041 1091 1134 1254 1310 1370 1397 3103 3113 3122 3132", "poses_and_their_eV_above_it_on_the_structures_mesh": [["Mo to 2 Mo and 2 Si; C to 1 Mo", 0.0], ["Mo to 2 Mo and 2 Si; C to 1 Mo", 0.12]], "structure_Å": "Mo1 0.00 0.00 1.81; C2 -2.08 -0.68 2.19; C3 -1.91 0.57 2.93; H4 -2.45 1.49 2.73; C5 -0.95 0.39 3.97; H6 -0.59 1.16 4.65; C7 -0.51 -0.96 3.93; H8 0.24 -1.40 4.58; C9 -1.21 -1.62 2.87; H10 -1.10 -2.68 2.62; Si(s) -0.80 1.47 0.10; Si(s) 0.11 -1.45 -0.05; Mo(s) 1.79 0.76 -0.08; Mo(s) -2.44 -0.76 0.04"}, "run_times": ["a search for a fragment's poses with the learned potential PET-MAD (94 atoms): 678 s on 16 vCPUs (Intel Xeon).", "relaxations with a learned potential, and not DFT (94 atoms): 31 s on one shared H100.", "rev-vdW-DF2 relaxation of a slab, 3 runs (84 to 94 atoms): 23 to 142 s each on 16 vCPUs (AMD EPYC).", "rev-vdW-DF2 single point on a slab, with a search for lower electronic states, 3 runs (84 to 94 atoms): 23 to 715 s each on 16 vCPUs (AMD EPYC, Intel Xeon).", "r²SCAN+rVV10 single point on a slab, with a search for lower electronic states, 2 runs (84 to 94 atoms): 89 to 221 s each on 16 vCPUs (AMD EPYC, Intel Xeon).", "optB88-vdW single point on a slab, with a search for lower electronic states, 2 runs (84 to 94 atoms): 34 to 141 s each on 16 vCPUs (AMD EPYC, Intel Xeon).", "RPBE single point on a slab, with a search for lower electronic states, 2 runs (84 to 94 atoms): 37 to 54 s each on 16 vCPUs (AMD EPYC, Intel Xeon).", "rev-vdW-DF2 force constants of an adsorbate by finite differences in the DFT code, 2 runs (94 atoms): 431 to 450 s each on 16 vCPUs (AMD EPYC)."]}